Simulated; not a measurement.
{"formula": "In9SnTe6", "space_group": "I4/m", "property": "optical response and colour of a metal", "method": {"name": "r²SCAN+rVV10", "program": "dft", "known_error": "In our tests on 21 metals, its reflectance near 633 nm missed the measured one by 4 percentage points in the median, but by 19 to 28 in copper, TiN and AuAl₂, and in an earlier test by 38 in VN."}, "notes": ["The spectrum is that of independent particles, without local fields or spin–orbit coupling. The free electrons' damping isn't calculated, but taken as 0.1 eV. The transitions between bands are smeared by 0.1 eV, and their lifetimes, which would smooth peaks and dips, are left out.", "A reflectance is a flat surface's at normal incidence, and the colour is that of its mirror reflection in daylight. They and ε are means over polarisations. The film is free-standing and has that mean ε, and the sunlight is AM1.5G. The sphere is far smaller than the wavelength, and a value for a range is a mean over photon energy.", "The lowest plasmon is taken as the first energy at which ε₁ rises through zero with an ε₂ under 2, or under 5 if that zero is sharp. The strongest peak of energy loss can lie far higher. Over 8 eV ε₁ often grazes zero, so the plasmon can be many eV wide, and another zero could have counted. Its energy hasn't been tested against measurement."], "structure": {"cell": {"a": 8.759, "c": 12.499}, "sites": [["In", "2a", 0, 0, 0], ["In", "16i", 0.1199, 0.3292, 0.333], ["Sn", "2b", 0, 0, 0.5], ["Te", "4e", 0, 0, 0.2529], ["Te", "8h", 0.1693, 0.3411, 0]], "relaxed_in": "r²SCAN+rVV10", "starting_structure": "a calculated one, made by putting other elements into a structure from the Materials Project or the Crystallography Open Database and relaxing it with the learned potential PET-OMat"}, "values": {"unscreened_plasma_energy_of_free_electrons_eV": 2.35, "least_unscreened_plasma_energy_over_polarisations_eV": 1.75, "polarisation_of_plasmon_and_onset": "along c", "lowest_plasmon_eV": 13.07, "interband_onset_eV": null, "reflectance_percent": {"450 nm": 61, "550 nm": 63, "633 nm": 63, "650 nm": 63}, "permittivity_at_633_nm": {"ε1": 6.3, "ε2": 42}, "interband_ε2": {"0.5 eV": 12, "0.75 eV": 15, "1 eV": 18, "1.25 eV": 25, "1.5 eV": 35, "2 eV": 41, "3 eV": 21, "5 eV": 5.3}, "colour_CIELAB": {"L*": 83, "a*": 0, "b*": 2, "C*": 2}, "sunlight_absorbed_by_an_opaque_piece_percent": 41, "daylight_through_a_10_nm_film_percent": 12, "width_of_hyperbolic_range_eV": 0.0, "absorption_of_a_small_sphere_in_water_um2_per_um3": {"400 to 700 nm": 9.4, "700 to 1350 nm": 2.2}, "mean_interband_ε2_from_800_to_2500_nm": 21}, "ground_state": {"method": "r²SCAN+rVV10", "program": "dft", "energy_above_hull_meV_per_atom": 91, "magnetic_order": "none"}, "notes_on_the_results": {"notes": ["The free electrons' plasma energy is 2.35 eV (1.8 across c and 3.2 along c). The plasmon is given for light polarised along c, where the crystal conducts best. That polarisation's ε₁ first rises through zero at 0.55 eV, but with an ε₂ of 17 that is too damped to count as a plasmon. The lowest zero that is sharp, or has little loss, is the plasmon at 13.07 eV.", "Up to 8 eV, the mean ε₂ of the transitions between bands has a local peak of 44 at 1.8 eV. For light polarised along c, the ε₂ of the transitions between bands is already over 1 at 0.3 eV, the lowest energy that is looked at, so no onset is given. A clear window, in which it stays under 1 just above the plasmon, is looked for only where the plasmon lies under 5 eV.", "The absorption of a small sphere of it in water has no strong, clear peak between 0.5 and 5 eV, but rises to 87 μm² per μm³ by 5 eV. The sphere's plasmon needs ε₁ near −3.5 and a small ε₂.", "From 0.3 eV, the lowest energy that is looked at, to 0.55 eV, ε₁ is negative for one polarisation and positive for another. But to count as hyperbolic it has to be larger in size than ε₂ in both, and no such range is 0.05 eV wide. Within that stretch it comes nearest at 0.42 eV, where ε is 18 + 18i across c and −26 + 25i along c."]}, "run_times": {"this_property": ["r²SCAN+rVV10 single point with independent-particle optics (16 atoms, 5×5×5 k-mesh, 243 bands, k·p interpolation between the k-points): 55 s on 16 vCPUs (AMD EPYC)."]}}